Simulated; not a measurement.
{"formula": "Y2CoIr3Si4", "space_group": "P-4m2", "property": "plasma frequency and Fermi velocity", "method": {"name": "r²SCAN", "program": "The DFT code and BoltzTraP2 26.3.1", "known_error": "In our tests on 28 metals, its plasma frequencies missed the measured ones by 13% in the median and were mostly too high, most of all in the magnets Fe and FeSn, at 1.7 and 2.6 times the measured."}, "notes": ["BoltzTraP2 interpolated the bands from 135 irreducible k-points. The sums over the Fermi surface are at 300 K, without spin–orbit coupling. The plasma frequency is Drude's, unscreened. All electrons are taken to have one mean free path λ, which isn't calculated. Correlations that make electrons heavier are left out.", "The remaining notes are on the crystal's structure and ground state.", "r²SCAN puts the magnetic metals Cr, Fe and Co too low in energy beside many of their compounds, so one that has been made can seem unstable, most of all where that element is among its competing phases."], "values": {"plasma_frequency_eV": 3.96, "rms_fermi_velocity_1e5_m_per_s": 4.32, "resistivity_times_mean_free_path_1e-16_ohm_m2": 14.9, "lowest_plasma_frequency_eV": 2.27, "highest_plasma_frequency_eV": 4.58, "resistivity_times_mean_free_path_along_best_axis_1e-16_ohm_m2": 11.5, "resistivity_times_mean_free_path_along_worst_axis_1e-16_ohm_m2": 37.1}, "structure": {"cell": {"a": 4.051, "c": 9.853}, "sites": [["Y", "2g", 0, 0.5, 0.249], ["Co", "1a", 0, 0, 0], ["Ir", "1b", 0.5, 0.5, 0], ["Ir", "2g", 0, 0.5, 0.6316], ["Si", "1c", 0.5, 0.5, 0.5], ["Si", "1d", 0, 0, 0.5], ["Si", "2g", 0, 0.5, 0.8739]], "relaxed_in": "r²SCAN", "starting_structure": "a calculated one from the Alexandria database"}, "ground_state": {"method": "r²SCAN", "program": "dft", "energy_above_hull_meV_per_atom": 59, "magnetic_order": "none"}, "notes_on_the_results": {"notes": ["The plasma frequency is 4.58 eV in the ab plane and 2.27 along c, with a root mean square of 3.96. On their own k-mesh, these sums have 0.52 states per eV and atom at the Fermi level.", "The resistivity times λ is 11.5 × 10⁻¹⁶ Ω m² in the ab plane and 37.1 along c, with a harmonic mean of 14.9."]}, "run_times": {"this_property": ["r²SCAN single point with band energies (10 atoms, 294 k-points, bands at 56 k-points): 29 s on 4 vCPUs (AMD EPYC).", "r²SCAN single point with band energies, 2 runs (10 atoms, 294 k-points): 11 s (bands at 135 k-points) and 19 s (bands at 320 k-points) on 16 vCPUs (AMD EPYC).", "BoltzTraP2, band interpolation and Boltzmann transport, 2 runs (10 atoms, 8 bands): 4 s (56 irreducible k-points) and 4 s (135 irreducible k-points) on 4 vCPUs (AMD EPYC).", "Together these used 10 vCPU-minutes."]}}